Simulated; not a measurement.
{"formula": "NdAu2In4", "space_group": "Pnma", "property": "optical response and colour of a metal", "method": {"name": "r²SCAN", "program": "our DFT code", "known_error": "In our tests on 21 metals, its reflectance near 633 nm missed the measured one by 4 percentage points in the median, but by 19 to 28 in copper, TiN and AuAl₂, and in an earlier test by 38 in VN."}, "notes": ["The spectrum is that of independent particles, without local fields or spin–orbit coupling. The free electrons' damping isn't calculated, but taken as 0.1 eV. The transitions between bands are smeared by 0.1 eV, and their lifetimes, which would smooth peaks and dips, are left out.", "A reflectance is a flat surface's at normal incidence, and the colour is that of its mirror reflection in daylight. They and ε are means over polarisations. The film is free-standing and has that mean ε, and the sunlight is AM1.5G. The sphere is far smaller than the wavelength, and a value for a range is a mean over photon energy.", "r²SCAN puts the filled d bands of Au too high, so any transitions from them begin too low, in a true metal by some tenths of an eV. The 4f electrons of Nd are held in the core, so every transition from or to them is missing.", "The lowest plasmon is taken as the first energy at which ε₁ rises through zero with an ε₂ under 2, or under 5 if that zero is sharp. The strongest peak of energy loss can lie far higher. Over 8 eV ε₁ often grazes zero, so the plasmon can be many eV wide, and another zero could have counted. Its energy hasn't been tested against measurement.", "The remaining notes are on the crystal's structure and ground state.", "Nd is calculated as trivalent, with its 4f electrons held in the core, so their moment and levels are left out. Its PAW file is pslibrary's, regenerated with an added f projector that was set by agreement with VASP.", "The ground state's values with spin–orbit coupling are our DFT code's without it, plus the changes that VASP finds in r²SCAN, since our DFT code can't add it with our PAW files that hold 4f electrons in the core."], "values": {"unscreened_plasma_energy_of_free_electrons_eV": 3.23, "least_unscreened_plasma_energy_over_polarisations_eV": 2.5, "polarisation_of_plasmon_and_onset": "along b", "lowest_plasmon_eV": 11.75, "interband_onset_eV": null, "reflectance_percent": {"450 nm": 66, "550 nm": 63, "633 nm": 62, "650 nm": 62}, "permittivity_at_633_nm": {"ε1": -1.7, "ε2": 33}, "interband_ε2": {"0.5 eV": 75, "0.75 eV": 48, "1 eV": 38, "1.25 eV": 39, "1.5 eV": 35, "2 eV": 33, "3 eV": 17, "5 eV": 4.5}, "plasmonic_quality_−ε1/ε2_at_633_nm": 0.05, "colour_CIELAB": {"L*": 84, "a*": 0, "b*": -2, "C*": 2}, "sunlight_absorbed_by_an_opaque_piece_percent": 36, "daylight_through_a_10_nm_film_percent": 13, "width_of_hyperbolic_range_eV": 0.0, "absorption_of_a_small_sphere_in_water_um2_per_um3": {"400 to 700 nm": 10, "700 to 1350 nm": 3.7}, "mean_interband_ε2_from_800_to_2500_nm": 44}, "structure": {"cell": {"a": 18.516, "b": 4.628, "c": 7.534}, "sites": [["Nd", "4c", 0.143, 0.25, 0.03], ["Au", "4c", 0.2162, 0.25, 0.5379], ["Au", "4c", 0.4628, 0.25, 0.7468], ["In", "4c", 0.0651, 0.25, 0.4791], ["In", "4c", 0.3115, 0.25, 0.2405], ["In", "4c", 0.3152, 0.25, 0.8288], ["In", "4c", 0.4651, 0.25, 0.3663]], "relaxed_in": "r²SCAN", "starting_structure": "a measured one from the Crystallography Open Database"}, "ground_state": {"method": "r²SCAN", "program": "our DFT code", "energy_above_hull_meV_per_atom": 12, "magnetic_order_without_4f_moments": "none"}, "notes_on_the_results": {"notes": ["The free electrons' plasma energy is 3.23 eV (2.5 along a, 4.2 along b and 2.7 along c). The plasmon is given for light polarised along b, where the crystal conducts best. With the transitions between bands, the lowest plasmon lies at 11.75 eV, where that polarisation's ε₁ rises through zero and ε₂, with the free electrons' part, is 0.78.", "For light polarised along b, the ε₂ of the transitions between bands is already over 1 at 0.3 eV, the lowest energy that is looked at, so no onset is given. A clear window, in which it stays under 1 just above the plasmon, is looked for only where the plasmon lies under 5 eV.", "At 633 nm, by axis, ε is −2.8 + 40i along a, −2.7 + 27i along b and 0.34 + 33i along c. Depending on the polarisation, it reflects 65% along a, 60% along b and 61% along c, a contrast of 5 points.", "The absorption of a small sphere of it in water has no strong, clear peak between 0.5 and 5 eV, but rises to 111 μm² per μm³ by 5 eV. The sphere's plasmon needs ε₁ near −3.5 and a small ε₂.", "From 0.65 eV to 1.97 eV, ε₁ is negative for one polarisation and positive for another. But to count as hyperbolic it has to be larger in size than ε₂ in both, and no such range is 0.05 eV wide. Within that stretch it comes nearest at 0.93 eV, where ε is 10 + 34i along a, −13 + 45i along b and 7.3 + 43i along c."]}, "run_times": {"this_property": ["Our DFT code, r²SCAN single point with independent-particle optics (28 atoms, 100 k-points, 50-point k-mesh for the optics, 404 bands, k·p interpolation between the k-points): 2.7 min on 16 vCPUs (Intel Xeon)."]}}